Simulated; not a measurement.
{"formula": "Mg3Ag3Zn2Ga", "space_group": "P-62m", "property": "electric field gradients and quadrupole couplings", "method": {"name": "r²SCAN", "program": "dft", "known_error": "In our tests on 74 crystals, 83 quadrupole couplings of various elements lay typically 10% from the measured ones, and within 25% four times in five, though small ones can be far off."}, "notes": ["The gradients are for atoms at rest. Vzz is the tensor's principal value of largest size. A coupling is the size of eQVzz/h, for the isotope's tabulated quadrupole moment Q (Stone, IAEA, INDC(NDS)-0833, 2021)."], "caution": "Some of these results are doubtful; see the notes after them.", "structure": {"cell": {"a": 7.76, "c": 2.947}, "sites": [["Mg", "3f", 0.3001, 0, 0], ["Ag", "3g", 0.628, 0, 0.5], ["Zn", "2c", "1/3", "2/3", 0], ["Ga", "1b", 0, 0, 0.5]], "relaxed_in": "r²SCAN", "starting_structure": "a calculated one from the Alexandria database"}, "values": {"sites": {"Mg": {"Vzz_1e21_V_per_m2": -0.41, "asymmetry": 0.28, "isotope": "25Mg", "quadrupole_coupling_size_MHz": 1.99, "highest_NQR_line_MHz": 0.587}, "Ag": {"Vzz_1e21_V_per_m2": -3.21, "asymmetry": 0.74}, "Zn": {"Vzz_1e21_V_per_m2": 2.44, "asymmetry": 0.0, "isotope": "67Zn", "quadrupole_coupling_size_MHz": 7.2, "highest_NQR_line_MHz": 2.16}, "Ga": {"Vzz_1e21_V_per_m2": 2.99, "asymmetry": 0.0, "Vzz_axis": "along c (towards a neighbouring Ga)", "isotope": "69Ga", "quadrupole_coupling_size_MHz": 12.4, "highest_NQR_line_MHz": 6.18}}}, "ground_state": {"method": "r²SCAN", "program": "dft", "energy_above_hull_meV_per_atom": 76, "magnetic_order": "none"}, "notes_on_the_results": {"notes": ["At Ga, a coarser mesh of k-points changes the gradient by 11%.", "By Löwdin's projections, Ga's p orbital along the axis of Vzz holds 0.85 electrons, and the two across it 1.24 each on average. These counts move charge from anions to cations, so they compare only between sites with like neighbours, and to about 0.03 electron. In our tests such counts followed large changes of a gradient, but not always those of about 10%.", "At Mg, Ag and Zn, a coarser mesh of k-points may change the gradient by up to a quarter, or by 0.04 × 10²¹ V/m² where it is small."]}, "run_times": {"this_property": ["r²SCAN single point with electric field gradients (9 atoms, 3,388 k-points): 23 s on 16 vCPUs (AMD EPYC).", "r²SCAN single point with electric field gradients (9 atoms, 1,408 k-points): 41 s on 4 vCPUs (AMD EPYC).", "r²SCAN single point (9 atoms, 833 k-points): 33 s on 4 vCPUs (AMD EPYC).", "Together these used 11 vCPU-minutes."]}}